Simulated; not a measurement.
{"formula": "Li2Se", "space_group": "Fm-3m", "property": "relaxed structure and ground state", "method": {"name": "PBEsol", "program": "dft", "in_general": "The crystal is relaxed with density functional theory in a plane-wave PAW code, using PBEsol, a GGA functional, with spin. DFT starts from a learned potential's guess (PET-MAD or PET-OMat) where that lies near the starting structure, and from the starting structure too where the guess goes far. A few collinear magnetic orders are tried wherever a moment survives, and the relaxation keeps the starting symmetry unless such an order lowers it. All this is at 0 K, for perfectly ordered crystals, without zero-point energy, spin–orbit coupling, a Hubbard U or long-range dispersion forces."}, "values": {"volume_Å3_per_atom": 17.52, "density_g_per_cm3": 2.93, "formation_energy_eV_per_atom": -1.258, "band_gap_eV": 2.82, "least_direct_gap_eV": 3.36, "magnetic_order": "none"}, "structure": {"cell": {"a": 5.946}, "sites": [["Li", "8c", 0.25, 0.25, 0.25], ["Se", "4a", 0, 0, 0]], "relaxed_in": "PBEsol", "starting_structure": "a measured one from the Crystallography Open Database", "before_relaxation": {"space_group": "Fm-3m", "cell": {"a": 6.005}, "sites": [["Li", "8c", 0.25, 0.25, 0.25], ["Se", "4a", 0, 0, 0]]}}, "measured": ["Measured at an unlisted temperature: a = 6.005 Å (Zintl et al., Zeitschrift für Elektrochemie und angewandte physikalische Chemie 40, 588, 1934; COD 1011373). Cells that old were often given in kX units, and so may be 0.2% too short. The relaxed volume is 2.9% smaller."], "notes_on_the_results": {"notes": ["Relaxed Li₂Se: space group Fm-3m, 3 atoms in the primitive cell, 17.52 Å³ per atom, 2.93 g/cm³", "Neighbours: Li has 4 Se at 2.57 Å [LiSe₄ tetrahedron]. Se has 8 Li at 2.57 Å [SeLi₈ cube]. The shortest Li–Li distance is 2.97 Å.", "Formation energy: −1.258 eV per atom, from bcc Li (space group Im-3m) and trigonal Se (space group P3_121).", "Magnetism: no moments survive from a start with parallel spins.", "Band gap (PBEsol): 2.82 eV, indirect, from Γ to X. The least direct gap is 3.36 eV, at Γ."]}, "run_times": {"this_calculation": ["PBEsol single point, 2 runs (3 atoms): 3 s (9×9×9 k-mesh) and 4 s (6×6×6 k-mesh, spin-polarised) on 4 vCPUs (Intel Xeon).", "PBEsol relaxation (3 atoms, 6×6×6 k-mesh, 4 steps): 4 s on 4 vCPUs (Intel Xeon).", "PBEsol single point with band energies, 2 runs (3 atoms, 6×6×6 k-mesh): 4 s (bands at 6 k-points) and 5 s (bands at 46 k-points) on 4 vCPUs (Intel Xeon).", "Together these used 80 vCPU-seconds."]}}